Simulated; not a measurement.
{"formula": "LaAs2P", "space_group": "Pm", "property": "Seebeck coefficient against doping and temperature", "of": {"carriers": "holes"}, "method": {"name": "Boltzmann equation at a constant relaxation time, on HSE06's bands with spin–orbit coupling, as our own script fitted them to its levels and r²SCAN's", "program": "The DFT code and BoltzTraP2 26.3.1", "known_error": "In our tests on five undoped semimetals at 300 K, it had the wrong sign in two, and missed the measured coefficients by 8 to 79 μV/K, while it gave another, Fe₂VAl, a false gap of about 1 eV. In later tests with the DFT code on ScAs and WSi₂, whose bands overlap by over 1 eV, it had the right signs, and missed their small coefficients by up to 7 μV/K. In our tests on 16 doped crystals with gaps under 1 eV in r²SCAN, it missed 66 measured coefficients by 20 μV/K in the median, and nine in ten by under 70."}, "notes": ["BoltzTraP2 interpolated the bands from 651 k-points that symmetry leaves distinct, and misses further points near the edges by about 3 meV.", "Each mass is that of one parabolic band with as many holes and the same conductivity or Seebeck coefficient. Those are of the holes alone, and count the undoped crystal's own among them.", "The values without an axis are for grains of all orientations side by side. In so low a symmetry the axes are the conductivity's principal ones, which are found anew at each doping and temperature.", "While one sign of carrier conducts, the coefficient depends on how the relaxation time changes with energy, and not on its length. The second set of values has scattering in proportion to the density of states, which in doped crystals missed measurements by more, nearly always falling short, and sometimes had the wrong sign. Among undoped semimetals it had the measured sign in CoSi, NbP, NbAs, TaAs and ScAs, but on r²SCAN's bands not in Fe₂VAl.", "Doping only moves the Fermi level in the static crystal's bands, which is crude at 10²¹ per cm³. Phonon drag and polarons are left out, and whether the crystal can be so doped or so heated isn't calculated."], "caution": "Some of these results are doubtful; see the notes after them.", "values": {"net_doping_per_cm3": [1e+18, 1e+19, 1e+20, 1e+21], "seebeck_coefficient_microvolt_per_K": {"300 K": [49, 130, 83, 53], "600 K": [12, 65, 160, 95], "900 K": [-14, 4, 136, 126]}, "seebeck_coefficient_with_scattering_by_density_of_states_microvolt_per_K": {"300 K": [30, 40, -27, -26], "600 K": [-24, -11, -6, -49], "900 K": [-55, -53, -32, -46]}, "seebeck_coefficient_by_axis_microvolt_per_K": {"best conducting": {"300 K": [86, 135, 80, 49], "600 K": [45, 95, 156, 89], "900 K": [-2, 18, 144, 120]}, "second": {"300 K": [-41, 113, 88, 51], "600 K": [-61, -14, 151, 94], "900 K": [-57, -45, 85, 124]}, "third": {"300 K": [154, 142, 94, 76], "600 K": [150, 187, 200, 124], "900 K": [133, 155, 236, 155]}}, "conductivity_over_relaxation_time_1e18_per_ohm_m_s": {"300 K": [1.7, 3.2, 17, 62], "600 K": [4.9, 5.0, 12, 56], "900 K": [9.6, 9.5, 12, 50]}, "conductivity_over_relaxation_time_by_axis_1e18_per_ohm_m_s": {"best conducting": {"300 K": [3.1, 6.4, 33, 110], "600 K": [8.1, 8.8, 23, 100], "900 K": [16, 16, 21, 88]}, "second": {"300 K": [1.7, 2.4, 13, 49], "600 K": [5.5, 5.2, 9.7, 44], "900 K": [11, 11, 10, 39]}, "third": {"300 K": [0.37, 0.89, 4.7, 26], "600 K": [0.95, 1.1, 3.8, 24], "900 K": [1.9, 2.0, 3.6, 22]}}, "undoped_seebeck_coefficient_microvolt_per_K": {"300 K": 23, "600 K": 5, "900 K": -16}, "undoped_seebeck_coefficient_with_scattering_by_density_of_states_microvolt_per_K": {"300 K": 22, "600 K": -26, "900 K": -55}, "undoped_seebeck_coefficient_by_axis_microvolt_per_K": {"best conducting": {"300 K": 65, "600 K": 39, "900 K": -4}, "second": {"300 K": -69, "600 K": -66, "900 K": -58}, "third": {"300 K": 148, "600 K": 145, "900 K": 130}}, "undoped_conductivity_over_relaxation_time_1e18_per_ohm_m_s": {"300 K": 1.7, "600 K": 4.9, "900 K": 9.6}, "undoped_conductivity_over_relaxation_time_by_axis_1e18_per_ohm_m_s": {"best conducting": {"300 K": 2.9, "600 K": 8.1, "900 K": 16}, "second": {"300 K": 1.7, "600 K": 5.6, "900 K": 11}, "third": {"300 K": 0.33, "600 K": 0.93, "900 K": 1.9}}, "undoped_carriers_of_each_sign_per_cm3": {"300 K": 2.8e+18, "600 K": 1.3e+19, "900 K": 3.6e+19}, "fermi_level_below_the_valence_band_top_eV": {"300 K": [0.02, 0.06, 0.18, 0.31], "600 K": [0.0, 0.02, 0.12, 0.29], "900 K": [-0.04, -0.03, 0.05, 0.26]}, "conductivity_mass_in_electron_masses": {"300 K": [0.086, 0.096, 0.17, 0.45], "600 K": [0.17, 0.18, 0.24, 0.5], "900 K": [0.31, 0.32, 0.35, 0.57]}, "seebeck_mass_in_electron_masses": {"300 K": [0.26, 0.3, 0.63, 1.8], "600 K": [0.56, 0.58, 0.84, 1.7], "900 K": [0.99, 1.0, 1.1, 1.6]}, "highest_power_factor_over_relaxation_time_1e10_W_per_m_K2_s": {"300 K": 18, "600 K": 51, "900 K": 79}, "doping_at_that_power_factor_per_cm3": {"300 K": 7e+20, "600 K": 7e+20, "900 K": 1e+21}, "seebeck_coefficient_at_that_power_factor_microvolt_per_K": {"300 K": 60, "600 K": 106, "900 K": 128}, "with_a_coefficient_of_at_least_100_microvolt_per_K": {"highest_power_factor_over_relaxation_time_1e10_W_per_m_K2_s": {"300 K": 9.1}, "doping_at_that_power_factor_per_cm3": {"300 K": 4e+19}, "seebeck_coefficient_at_that_power_factor_microvolt_per_K": {"300 K": 100}}, "overlap_of_these_bands_eV": 0.01}, "structure": {"cell": {"a": 4.241, "b": 4.035, "c": 5.927, "beta": 110.02}, "sites": [["La", "1a", 0, 0, 0], ["As", "1a", 0.2852, 0, 0.5716], ["As", "1b", 0.6301, 0.5, 0.5284], ["P", "1b", 0.5515, 0.5, 0.1267]], "relaxed_in": "r²SCAN", "starting_structure": "a calculated one from the Alexandria database"}, "ground_state": {"method": "r²SCAN", "program": "dft", "energy_above_hull_meV_per_atom": 43, "magnetic_order": "none"}, "notes_on_the_results": {"notes": ["The bands are r²SCAN's, corrected by a fit to HSE06's own levels at 96 k-points. Near the edges the fit misses a point that is left out of it by about 14 meV, on average.", "The bands have an overlap of 0.01 eV, against an overlap of 0.03 eV in r²SCAN with spin–orbit coupling. A narrow gap or an overlap can change much with the method, and these results with it. HSE06 places f bands only roughly, so these results would be unreliable if the narrow f bands of La lay near a band edge, which this calculation doesn't tell.", "Within 0.3 eV of their top, the valence bands have maxima at a point near k = (0.52, 0.07, −0.19) (4 valleys, in one spin–orbit branch), at a point near k = (0.16, 0, −0.07) (2 valleys, in one spin–orbit branch, 0.21 eV lower), at a point near k = (0.09, 0.09, 0.24) (4 valleys, in one spin–orbit branch, 0.22 eV lower), at Γ (one valley, 0.27 eV lower) and further off at other points. Here k is in the reciprocal axes of the conventional cell. Valleys with a barrier of under 15 meV between them count as one. Where the coupling parts the spins, a valley that is named for a point may lie beside it.", "If the real crystal has a gap, even HSE06 may leave it too narrow or closed, since the structure was relaxed without one, which can move the bonds that set it.", "The undoped crystal's own electrons and holes change the coefficient by 10 μV/K or more up to 10¹⁹ per cm³ at 300 K, up to 10²⁰ at 600 K and up to 10²⁰ at 900 K, and the second set's often at heavier doping and lower temperature too. Those values, of which some even have their sign reversed, hang on the overlap, and on giving electrons and holes the same relaxation time.", "The undoped values hang on the overlap, and the coefficient above all on the assumption that electrons and holes have the same relaxation time. At 600 K the two sets disagree even in its sign, so the bands alone don't settle it.", "The highest power factor is sought among the dopings of 10¹⁷ to 10²¹ per cm³ that give the coefficient the carriers' own sign, and leave the Fermi level within 0.5 eV of the overlap. At 300 K its coefficient is under 100 μV/K in size, so the carriers' own conduction of heat would leave a poor thermoelectric.", "The remaining notes are on the crystal's structure and ground state.", "The ground state's bands, in r²SCAN, touch or overlap only slightly, and that functional can close a real gap."]}, "run_times": {"this_property": ["r²SCAN+SOC single point with band energies, 4 runs (4 atoms, 180 k-points): from 9 s to 15 s (both of those: bands at 149 k-points) on 16 vCPUs, summing to 51 s.", "r²SCAN+SOC single point with band energies, 3 runs (4 atoms, 180 k-points): from 18 s (bands at 9 k-points) to 39 s (bands at 28 k-points) on 4 vCPUs (Intel Xeon), summing to 77 s.", "Gaussian-process model of a hybrid's correction to the bands, 4 runs: 2 to 3 s each on 4 vCPUs (Intel Xeon), summing to 9 s.", "HSE06+SOC single point with band energies, 3 runs (4 atoms, 80 k-points, light settings): from 34 s (bands at 28 k-points) to 93 s (bands at 20 k-points) on 16 vCPUs, summing to 3.4 min.", "BoltzTraP2, band interpolation and Boltzmann transport (4 atoms, 8 bands, 651 irreducible k-points): 11 s on 4 vCPUs (Intel Xeon).", "BoltzTraP2, band interpolation and search for valleys (4 atoms, 8 bands, 651 irreducible k-points): 8 s on 4 vCPUs (Intel Xeon).", "Together these used 74 vCPU-minutes."]}}